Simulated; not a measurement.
{"formula": "Cs2Hg3I8", "space_group": "Cm", "property": "the band gap in LAK, TASK, mTASK or HLE17, semilocal stand-ins for a hybrid", "method": {"name": "a meta-GGA made for gaps, starting from the crystal as relaxed in r²SCAN+rVV10", "program": "VASP 6.6.1", "settings": {"functional": "mTASK"}, "run_in": "mTASK", "in_general": "Each meta-GGA is self-consistent on the ground state's structure and magnetic order, without spin–orbit coupling. Against measured gaps, our mean signed errors for s–p semiconductors and for insulators over 4.5 eV were: TASK +0.1 and −0.5 eV, mTASK +0.4 and +0.5, LAK −0.2 and −2.4, HLE17 −0.3 and −1.7, and r²SCAN −0.6 and −2.5. All were low for oxides with empty d shells, and TASK averaged −0.7 in oxides and fluorides. VASP gives the levels, and our own scripts find the band edges. Any check in GPAW calls Libxc through a wrapper of our own for LAK and HLE17, and makes some of its PAW files afresh."}, "values": {"band_gap_in_mTASK_in_eV": 2.74, "excess_of_the_least_direct_gap_over_the_band_gap_in_mTASK_in_eV": 0}, "structure": {"cell": {"a": 7.37, "b": 21.858, "c": 7.665, "beta": 110.16}, "sites": [["Cs", "4b", 0, 0.1309, 0], ["Hg", "2a", 0.2257, 0, 0.5516], ["Hg", "4b", 0.3784, 0.1942, 0.6405], ["I", "2a", 0.3204, 0, 0.9272], ["I", "2a", 0.8759, 0, 0.2753], ["I", "4b", 0.0101, 0.3067, 1.0202], ["I", "4b", 0.4606, 0.3086, 0.4961], ["I", "4b", 0.4777, 0.0943, 0.4646]], "relaxed_in": "r²SCAN+rVV10", "starting_structure": "a calculated one from the Materials Project"}, "notes_on_the_results": {"notes": ["Band gap in mTASK, by VASP, on the structure that r²SCAN+rVV10 gave: 2.74 eV, direct, at Γ.", "Band gap in r²SCAN+rVV10 itself, by our DFT code in the ground state: 2.03 eV, direct, at Γ."]}, "run_times": {"this_calculation": ["VASP, mTASK ground state and band-edge search (13 atoms, 20 k-points): 14 min on 16 vCPUs (AMD EPYC)."]}}